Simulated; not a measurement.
{"material": "amorphous Mg₃₆Al₃₅Hf₂₉ oxide", "nominal_atomic_percent": {"Al": 14.2, "Hf": 11.76, "Mg": 14.6, "O": 59.43}, "how_its_cells_were_made": "The learned potential PET-MAD-S 1.6 cooled 6 melts of about 99 atoms (starting temperature 4000 to 4400 K) at 88 to 97 K/ps, with its pressure corrected to DFT's, to 45% of their starting temperature, and then to 300 K in a few ps. VASP, in r²SCAN+rVV10 without spin, then relaxed each glass's atoms and volume at 0 K. Springs kept the hot anions from pairing. So fast a quench leaves more disorder than a real glass has, and the composition may really crystallise or unmix.", "cell": "Number 1 of 6. One cell's values scatter about the glass's.", "atoms_in_the_cell": {"Al": 14, "Hf": 12, "Mg": 15, "O": 60}, "structure": {"method": "A learned potential's quench, last relaxed in r²SCAN+rVV10 by our DFT code.", "cubic_cell_side_angstrom": 10.562, "positions_angstrom": {"Al": [[1.93, 1.76, 7.2], [4.98, 1.72, 5.89], [2.53, 9.74, 9.51], [1.96, 4.52, 7.36], [9.68, 7.6, 5.82], [9.8, 5.53, 3.4], [9.35, 4.0, 0.76], [8.67, 9.46, 9.86], [4.17, 5.57, 10.46], [7.15, 6.13, 4.18], [1.12, 4.46, 4.86], [8.78, 6.9, 0.38], [9.83, 2.02, 9.52], [3.68, 7.28, 7.98]], "Hf": [[2.33, 7.29, 4.69], [5.43, 0.15, 2.9], [0.39, 7.21, 8.52], [6.22, 3.49, 2.1], [7.46, 10.52, 5.53], [8.61, 8.5, 2.93], [4.71, 7.57, 2.42], [9.67, 2.41, 6.2], [0.2, 0.0, 4.24], [2.69, 2.37, 2.37], [5.72, 8.91, 10.04], [7.09, 7.05, 7.63]], "Mg": [[1.86, 3.77, 10.02], [7.12, 1.58, 8.15], [1.28, 6.35, 1.4], [10.52, 10.47, 7.61], [9.73, 2.71, 3.09], [2.36, 9.53, 2.39], [4.55, 1.57, 10.22], [2.71, 9.93, 6.2], [6.97, 4.13, 9.57], [4.64, 3.9, 7.98], [5.29, 7.9, 5.36], [3.94, 4.43, 4.54], [0.27, 0.14, 1.15], [7.66, 1.29, 0.45], [6.71, 4.33, 6.19]], "O": [[9.38, 9.17, 4.99], [0.14, 1.89, 8.06], [9.98, 9.05, 8.75], [7.65, 7.74, 9.53], [7.04, 4.49, 3.67], [4.5, 3.25, 2.98], [0.74, 1.39, 2.71], [6.66, 7.32, 3.04], [7.35, 9.99, 3.42], [7.12, 10.38, 9.67], [4.78, 7.14, 0.38], [3.33, 1.24, 6.13], [8.73, 0.58, 7.0], [2.73, 3.14, 8.18], [4.95, 3.5, 6.04], [4.19, 6.39, 4.1], [9.16, 1.36, 4.49], [2.94, 2.4, 0.44], [5.97, 1.29, 4.46], [5.43, 9.28, 1.44], [6.05, 0.69, 6.82], [0.09, 3.13, 10.52], [2.6, 7.6, 2.48], [0.84, 6.1, 3.96], [8.31, 5.21, 0.05], [2.62, 5.21, 0.59], [6.5, 5.2, 8.04], [5.62, 2.62, 9.01], [5.91, 1.53, 1.35], [1.04, 3.36, 6.32], [2.44, 5.37, 5.88], [1.86, 9.33, 4.44], [6.97, 8.68, 6.19], [4.24, 10.18, 9.66], [3.53, 8.0, 6.33], [10.41, 9.42, 2.58], [6.4, 6.23, 5.74], [0.8, 7.64, 6.32], [8.84, 6.66, 4.54], [9.49, 0.5, 10.43], [0.96, 5.3, 8.49], [8.0, 3.1, 6.79], [9.91, 4.05, 4.6], [3.8, 5.61, 8.63], [2.33, 8.03, 8.86], [8.48, 8.73, 0.94], [1.98, 0.05, 8.06], [0.79, 0.77, 5.97], [1.85, 9.89, 0.52], [8.27, 2.82, 1.69], [9.15, 6.66, 2.15], [10.36, 4.46, 2.11], [5.54, 4.53, 0.54], [8.19, 2.57, 9.55], [5.29, 7.89, 8.31], [9.11, 6.89, 7.33], [4.64, 9.05, 3.88], [10.51, 6.94, 10.46], [2.19, 3.68, 3.79], [3.45, 0.6, 2.75]]}}, "density": {"method": "The volume that VASP's r²SCAN+rVV10 gave after the learned potential's quench.", "known_error": "It was 4% from the measured density (root mean square) in 45 oxide glasses and dense films.", "g_per_cm3": 5.42}, "thermal_conductivity": {"method": "Calculated by the harmonic theory of Allen and Feldman, in r²SCAN+rVV10 without spin, by our plane-wave PAW DFT code. That relaxed the cell's atoms again at its volume, to 0.003 eV/Å, and found its force constants by perturbation theory, at 500 eV and Γ. They were interpolated to 4×4×4 wavevectors, with the long-ranged forces of the Born charges. A mode's diffusivity sums its couplings to the others by the heat flux, and we gave that sum's delta function a Gaussian's standard deviation of 1.3 meV, which is four spacings of the lower half of the modes. The modes have Bose–Einstein statistics, and the structure is frozen at every temperature. Anharmonicity, the long free paths of sound waves, any electrons' heat and a film's interfaces are left out.", "known_error": "It usually reads low, and it failed its check on films. For about 55 bulk oxide glasses at room temperature, it gave a median 0.8 of the measured value, and 0.65 to 1.1 for eight in ten. About a quarter of those were measured as diffusivities, which we multiplied by our own heat capacities. For 19 oxide and nitride films the median was 0.8 too, but that range was 0.5 to 1.6, and it predicted the changes between one laboratory's films no better than assuming none. In–Zn and In–Ga–Zn oxides read 0.45 to 0.75, and no oxide of Hf or Zr could be checked. Other temperatures are nearly unchecked, and the cold values can be much lower still, as Si₃N₄'s was at 100 K.", "at_300_k_w_per_m_k": 1.03, "along_x_y_and_z_at_300_k_w_per_m_k": [1.05, 1.06, 0.983], "by_temperature_w_per_m_k": {"100 K": 0.431, "150 K": 0.651, "200 K": 0.819, "250 K": 0.942, "300 K": 1.03, "400 K": 1.14, "500 K": 1.21, "600 K": 1.24}}, "dielectric_response": {"method": "Perturbation theory in r²SCAN+rVV10 by our DFT code, on a shifted 2×2×2 mesh, with the ions' part from the harmonic modes at Γ. One soft mode can dominate that part in a cell.", "known_error": "These weren't themselves checked against measurements. In 356 oxide cells both constants were a median 2% above those of a method in VASP, whose static constant erred by about 25% against measured oxides. That one was 1.6 to 1.8 times too high for five of nine films with much La or Zr, and only 0.4 to 0.6 of the four highest measured constants, those of Nb₂O₅, SrTa₂O₆, LaLuO₃ and a bismuth borate.", "electronic_dielectric_constant": 3.31, "static_dielectric_constant": 13.1, "mean_born_charges_e": {"Al": 2.81, "Hf": 4.55, "Mg": 2.06, "O": -2.08}}, "run_times": ["r²SCAN+rVV10 relaxation, perturbation theory with a field and Allen–Feldman sums in our DFT code (101 atoms): 642 s on 16 vCPUs (AMD EPYC)."]}